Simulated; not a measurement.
{"formula": "BaBi2O4", "space_group": "R-3m", "property": "refractive index and optical absorption", "method": {"name": "r²SCAN+rVV10 by independent particles, moved to HSE06's gap, without excitons, local fields, phonons or spin–orbit coupling", "program": "dft", "known_error": "In our tests on 54 crystals with direct gaps over 1.2 eV, it missed the refractive index measured below the gap by 3% on average, while Abbe numbers were about a quarter too high, and absorption near the edge was often only half the measured."}, "notes": ["Local fields would lower the index and the absorption most for light polarised perpendicular to its layers. In our tests on four layered semiconductors, that index less the one within the layers was 0.2 to 0.6 too high, so a large birefringence may be half the real one, and a small one many times too small or of the wrong sign. If p, d or f levels of Bi form a band edge, spin–orbit coupling mixes them, which can brighten a weak or forbidden transition, though not one that parity forbids.", "The onsets share the error of HSE06's gap. In our tests on 56 compounds of Tl, Pb or Bi, HSE06 without spin–orbit coupling missed the measured gap by 0.5 eV on average, and was usually too wide.", "Coordinates of k are in the reciprocal axes of the conventional cell.", "The remaining notes are on the crystal's structure and ground state.", "Without spin–orbit coupling, a wide gap in r²SCAN+rVV10 of an oxide of Bi is typically within about 10% of the measured edge of absorption."], "caution": "Some of these results are doubtful; see the notes after them.", "structure": {"cell": {"a": 4.024, "c": 30.299}, "sites": [["Ba", "3a", 0, 0, 0], ["Bi", "6c", 0, 0, 0.2242], ["O", "6c", 0, 0, 0.1093], ["O", "6c", 0, 0, 0.2907]], "relaxed_in": "r²SCAN+rVV10", "starting_structure": "a calculated one from the Alexandria database"}, "values": {"refractive_index_at_long_wavelengths": 2.16, "electronic_permittivity": 4.67, "refractive_index_at_589_nm": 2.26, "refractive_index_at_589_nm_by_polarisation": {"across c": 2.32, "along c": 2.14}, "birefringence_at_long_wavelengths": 0.145, "birefringence_at_589_nm": 0.189, "abbe_number": 14, "onset_of_direct_absorption_at_1_per_μm_eV": 3.58, "onset_above_band_gap_eV": 0.42, "onset_of_direct_absorption_at_10_per_μm_eV": 3.71, "direct_absorption_at_589_nm_per_μm": 0, "efficiency_of_an_ideal_solar_cell_0.5_μm_thick_by_direct_absorption_percent": 0.8}, "ground_state": {"method": "r²SCAN+rVV10", "program": "dft", "energy_above_hull_meV_per_atom": 96, "magnetic_order": "none"}, "notes_on_the_results": {"notes": ["Every transition is moved up by 0.80 eV, which makes the least direct gap 3.58 eV, as in HSE06. The band gap in HSE06 is 3.16 eV, and without phonons nothing is absorbed between the two.", "The transition across r²SCAN+rVV10's least direct gap, at the zone-boundary point k = (0, 0.5, 1), is weak: its Kane energy 2|p|²/m is 0.46 eV, as a mean over polarisations (0.36 across c and 0.67 along c). The first transition at that point whose mean Kane energy is 1 eV or more lies 1.56 eV higher.", "Up to 11 eV, the mean ε₂, smoothed, has 7 peaks, of which the lowest in energy and the most prominent are 3.9 at 4.1 eV, 5.5 at 4.8 eV, 4.9 at 6.2 eV and 6.0 at 8.3 eV.", "Sunlight (AM1.5G) offers 1.2 mA/cm² above the band gap of 3.16 eV, of which a film 500 nm thick on a mirror, with no reflection at its front, absorbs 0.3 by direct transitions. With only the radiative loss of a perfect absorber with that gap, a film's efficiency would be 0.8%. With so indirect a gap a real film also absorbs with a phonon's help, as silicon does, and could be far more efficient.", "Spin–orbit coupling, which is left out, narrows the least direct gap by 0.16 eV, and may move the onsets by as much.", "The remaining notes are on the crystal's structure and ground state.", "The crystal lies 96 meV per atom above another structure of this formula, one built by analogy with a form of SrBi₂O₄, in space group C2/m."]}, "run_times": {"this_property": ["HSE06 single point with band energies (7 atoms, 100 k-points, bands at 2 k-points): 14 s on 16 vCPUs (AMD EPYC).", "r²SCAN+rVV10 single point with independent-particle optics, 2 runs (7 atoms, 121 k-points): 14 s (1 k-point for the optics, 19 empty bands) and 94 s (33 empty bands) on 4 vCPUs (AMD EPYC).", "Together these used 11 vCPU-minutes."]}}